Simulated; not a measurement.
{"formula": "KNbS2", "space_group": "P6_3/mmc", "property": "phonon spectrum", "method": {"name": "harmonic phonons by finite displacements in r²SCAN", "program": "The DFT code for the forces and phonopy 4.13 for the interpolation, with our own scripts for the force constants and sums", "known_error": "In our tests of r²SCAN on insulators without moments, the highest optical frequency at Γ, without any longitudinal shift, was typically 1.3% from the measured one (91 crystals) and the entropy at 298 K 1.2% (62), with nine in ten within about 6 and 4%, but one soft polar mode was 30% too low."}, "notes": ["The force constants are from frozen waves at 8 distinct wavevectors, on a superlattice that is at least 13 Å across.", "The LO–TO splitting is from Born charges and ε∞ found by perturbation theory with r²SCAN.", "The optical frequencies at Γ are without the shift of the longitudinal modes.", "The sums over the modes are given whether or not the crystal survives to each temperature, and leave out anharmonicity and thermal expansion.", "An instability between the calculated wavevectors could be missed, as could a weak one to a uniform strain.", "The Debye temperature is that of a Debye spectrum with the same mean frequency, and can lie far from the usual one, which rests on the sound waves.", "The dispersion's lines are in the reciprocal axes of the conventional cell, and run from Γ up to the wave that doubles the primitive cell. A point with * is interpolated, which is least sure for the lowest branches, and can make a real mode imaginary. At ζ = 0 the longitudinal modes have their shift for that direction."], "structure": {"cell": {"a": 3.463, "c": 15.542}, "sites": [["K", "2a", 0, 0, 0], ["Nb", "2b", 0, 0, 0.25], ["S", "4f", "1/3", "2/3", 0.1512]], "relaxed_in": "r²SCAN", "starting_structure": "a calculated one from the Materials Project"}, "values": {"has_imaginary_modes": false, "highest_frequency_cm-1": 410, "optical_frequencies_at_gamma_cm-1": [53, 53, 98, 98, 102, 114, 114, 192, 194, 256, 256, 258, 258, 335, 335, 335, 335, 377, 385, 403, 407], "highest_longitudinal_frequency_at_gamma_cm-1": 410, "frequencies_at_zone_boundary_cm-1": {"A": [34, 34, 34, 34, 66, 66, 108, 108, 108, 108, 212, 212, 257, 257, 257, 257, 335, 335, 335, 335, 381, 381, 409, 409], "M": [98, 110, 144, 145, 145, 149, 155, 162, 175, 189, 202, 208, 276, 278, 291, 295, 313, 314, 319, 319, 331, 332, 359, 360], "L": [103, 103, 145, 145, 150, 150, 154, 154, 183, 183, 205, 205, 277, 277, 293, 293, 314, 314, 319, 319, 331, 331, 360, 360]}, "dispersion_cm-1": {"(ζ, 0, 0)": {"ζ = 0": [0, 0, 0, 53, 53, 98, 98, 102, 114, 119, 192, 194, 256, 256, 258, 258, 335, 335, 335, 335, 377, 385, 403, 407], "ζ = 1/8*": [44, 45, 75, 80, 87, 93, 100, 119, 126, 132, 173, 183, 259, 261, 270, 271, 328, 328, 333, 333, 377, 378, 391, 393], "ζ = 1/4": [78, 91, 105, 108, 110, 131, 133, 144, 157, 158, 170, 182, 267, 269, 292, 294, 315, 316, 328, 328, 360, 362, 371, 373], "ζ = 3/8*": [94, 109, 128, 135, 144, 149, 151, 155, 159, 184, 194, 198, 273, 276, 302, 303, 312, 312, 321, 322, 333, 335, 363, 365], "ζ = 1/2": [98, 110, 144, 145, 145, 149, 155, 162, 175, 189, 202, 208, 276, 278, 291, 295, 313, 314, 319, 319, 331, 332, 359, 360]}, "(ζ, ζ, 0)": {"ζ = 0": [0, 0, 0, 53, 53, 98, 98, 102, 114, 119, 192, 194, 256, 256, 258, 258, 335, 335, 335, 335, 377, 385, 403, 407], "ζ = 1/6*": [97, 99, 107, 122, 128, 134, 141, 154, 162, 165, 166, 185, 272, 273, 297, 299, 311, 311, 328, 328, 349, 351, 368, 370], "ζ = 1/4": [122, 123, 139, 142, 145, 145, 169, 171, 175, 180, 188, 193, 284, 287, 298, 301, 303, 304, 323, 324, 324, 325, 356, 358], "ζ = 1/3*": [137, 140, 140, 142, 143, 143, 181, 184, 184, 186, 193, 193, 282, 282, 297, 299, 306, 306, 316, 317, 327, 327, 350, 350], "ζ = 1/2": [98, 110, 144, 145, 145, 149, 155, 162, 175, 189, 202, 208, 276, 278, 291, 295, 313, 314, 319, 319, 331, 332, 359, 360]}, "(0, 0, ζ)": {"ζ = 0": [0, 0, 0, 53, 53, 98, 98, 102, 114, 114, 192, 227, 256, 256, 258, 258, 335, 335, 335, 335, 377, 385, 407, 410], "ζ = 1/8*": [9, 9, 17, 51, 51, 99, 99, 99, 114, 114, 194, 226, 256, 256, 257, 257, 335, 335, 335, 335, 377, 385, 408, 410], "ζ = 1/4*": [18, 18, 34, 47, 47, 91, 102, 102, 112, 112, 199, 223, 256, 256, 257, 257, 335, 335, 335, 335, 378, 384, 408, 410], "ζ = 3/8*": [26, 26, 41, 41, 50, 80, 105, 105, 110, 110, 205, 218, 257, 257, 257, 257, 335, 335, 335, 335, 380, 383, 408, 409], "ζ = 1/2": [34, 34, 34, 34, 66, 66, 108, 108, 108, 108, 212, 212, 257, 257, 257, 257, 335, 335, 335, 335, 381, 381, 409, 409]}}, "density_of_states": {"bin_width_cm-1": 25, "percent_of_modes": [0, 0, 1, 4, 8, 15, 9, 11, 1, 0, 4, 10, 15, 10, 9, 2, 0]}, "mean_frequency_cm-1": 231, "mean_frequency_by_element_cm-1": {"K": 143, "Nb": 211, "S": 286}, "debye_temperature_of_the_mean_frequency_K": 444, "widest_gap_cm-1": 29, "branch_groups": [{"branches": 12, "range_cm-1": [0, 227], "kinetic_energy_percent": {"K": 49, "Nb": 34, "S": 17}}, {"branches": 12, "range_cm-1": [256, 410], "kinetic_energy_percent": {"S": 83, "Nb": 16}}], "zero_point_energy_meV_per_atom": 43.0, "vibrational_free_energy_meV_per_atom": {"50 K": 43, "100 K": 41, "200 K": 28, "298 K": 5, "600 K": -105, "1000 K": -309}, "vibrational_entropy_J_per_K_mol_atoms": {"50 K": 1.5, "100 K": 6.8, "200 K": 17.7, "298 K": 26.1, "600 K": 42.5, "1000 K": 55.0}, "isochoric_heat_capacity_J_per_K_mol_atoms": {"50 K": 4.0, "100 K": 11.6, "200 K": 19.6, "298 K": 22.2, "600 K": 24.2, "1000 K": 24.7}, "isochoric_specific_heat_at_298_K_J_per_g_K": 0.453, "mean_on_site_force_constant_N_per_m": {"K": 50, "Nb": 291, "S": 165}, "rms_displacement_along_one_axis_at_298_K_Å": {"K": 0.108, "Nb": 0.063, "S": 0.075}, "rms_displacement_along_one_axis_at_0_K_Å": {"K": 0.057, "Nb": 0.033, "S": 0.046}, "rms_displacement_by_axis_at_298_K_Å": {"K": {"c": 0.096, "perpendicular to c": 0.113}, "Nb": {"c": 0.063, "perpendicular to c": 0.063}, "S": {"c": 0.071, "perpendicular to c": 0.077}}}, "ground_state": {"method": "r²SCAN", "program": "dft", "energy_above_hull_meV_per_atom": 0, "magnetic_order": "none"}, "notes_on_the_results": {"notes": ["The zone's boundary is listed only where a wave doubles the cell. The softest mode there has 51% of its kinetic energy on Nb, 34% on S and 15% on K, and moves the atoms mostly perpendicular to c.", "The remaining notes are on the crystal's structure and ground state.", "At its size, the gap in r²SCAN is typically 20 to 40% too narrow, by our tests, and can be under half the real one."]}, "run_times": {"this_property": ["r²SCAN single point (8 atoms, 288 k-points): 10 s on 4 vCPUs (AMD EPYC).", "r²SCAN single point, 32 runs: from 10 s (8 atoms, 288 k-points) to 43 s (32 atoms, 72 k-points) on 16 vCPUs (AMD EPYC), summing to 13 min.", "r²SCAN DFPT permittivity and Born charges with their ground state (8 atoms, 162 k-points, further k-points of its own for the field's response): 13 s on 16 vCPUs (AMD EPYC).", "phonopy, phonon spectrum and thermal properties from given force constants (8 atoms): 2 s on 4 vCPUs (AMD EPYC).", "phonopy, phonon density of states from given force constants (8 atoms): 3 s on 4 vCPUs (AMD EPYC).", "phonopy, phonon dispersion from given force constants (8 atoms): 2 s on 4 vCPUs (AMD EPYC).", "Together these used 3.6 vCPU-hours."]}}